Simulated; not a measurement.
{"title": "On NiCl₂(10-14), one Ni atom takes 1 THF", "sort": "ligand addition", "process": "A model of a step in thermal atomic layer etching. Materials and reagents are varied systematically, so this pair needn't be a known or workable etch.", "surface": "NiCl₂(10-14). The reacting atom is one of the top Ni atoms, chosen for its low coordination. It starts with 5 Cl as neighbours, of which no Cl is terminal.", "notation": "Each energy is that of its equation's right side less the left, so it's negative where energy is released. What isn't in square brackets is a gas. THF is tetrahydrofuran.", "series": [{"series": "On chlorides, heavier halides and chlorinated surfaces, a metal atom takes 1 THF", "what_changes": "the surface", "here": "NiCl₂(10-14)"}, {"series": "On the (10-14) face of a dichloride of the CdCl₂ type, a metal atom takes 1 THF", "what_changes": "the compound", "here": "NiCl₂"}, {"series": "On NiCl₂(10-14), one Ni atom takes 1 of a neutral base", "what_changes": "the ligand", "here": "THF"}, {"series": "On NiCl₂(10-14), one Ni atom takes one THF after another", "what_changes": "their number", "here": 1}], "method": {"slab": "The slab was cut from the crystal, at r²SCAN+rVV10's lattice, as a stoichiometric and nonpolar one whose ending the learned potential PET-MAD chose. Both its sides were relaxed in r²SCAN+rVV10 before its lowest atoms were held. Its ions start in high spin, all parallel. The searches for lower electronic states keep that order, and no Hubbard U is used. For this record DFT relaxed all but the 18 held atoms of the slab's 72 (Ni₂₄Cl₄₈), in a periodic cell of 12.48 by 12.48 Å at 112° (1.44 nm²) that is 27.5 Å high.", "dft": "Plane-wave PAW DFT in our DFT code, with a cutoff of 570 eV (around which the plane waves fade out), the Γ point alone, Gaussian smearing of 0.02 eV and a dipole correction. Each gas is one molecule in a box, at the same cutoff. Structures were converged on r²SCAN+rVV10's own forces, to 0.03 eV/Å unless a doubt says otherwise, by our optimiser, in which a learned potential only chooses the next point. Each energy is then a single point with a search for lower electronic states, magnetic ones included. The values in HSE06-D3(BJ), rev-vdW-DF2, RPBE and ωB97M-V are such single points on r²SCAN+rVV10's structures, and not those methods' own minima or saddles. RPBE has no dispersion term, so can put a state that dispersion binds, as it does a large adsorbed molecule, far too high.", "search": "Each changed surface was searched with the potential PET-MAD-S 1.6, learned from r²SCAN without spin, with D3(BJ) added, in 144 to 480 relaxations from random starts, short hot dynamics, ligands placed anew and hops of anions. That potential was shown Mg in place of Ni, and Zn for the reacting atom. The lowest forms were then annealed and ranked again by a second learned potential, for further starts. Only forms in which every ligand is whole and bonded to the reacting atom, and no other metal atom has moved by over 1.6 Å, were counted. Those counts include a deeper search, from new starts and with more moves of anions, for the surface without its Ni atom and 2 Cl. The vacancy was also searched without the limit on moves, which gained 0.1 eV at most. Molecules' shapes and spins were searched with the learned potential OrbMol-v2. DFT relaxed the lowest one or few of each, and its own lowest is given. A lower form may exist.", "crystal": "The bulk crystal is NiCl₂ in the space group R-3m, relaxed in r²SCAN+rVV10, with a 7×7×7 mesh of k-points. It starts as a ferromagnet, and its largest moment in μB ends at 1.7 in HSE06-D3(BJ), 1.5 in RPBE, 1.4 in rev-vdW-DF2, 1.6 in r²SCAN+rVV10 and 1.7 in ωB97M-V."}, "known_errors": ["This sort of step hasn't been checked against measurements on surfaces.", "A search with twice the effort and another seed led DFT to a form of one of the changed surfaces over 0.1 eV lower in 11 of 46 repeated cases (by up to 1.33 eV). Those repeats were made without any deeper search. On halides, slabs with 1.5 to 2.1 times the atoms changed 12 cases' energies by 0.076 eV on average (2.1% of their mean size), and by at most 0.22. VASP, on the same structures and where it found the same total moments, changed 26 cases' energies by 0.035 eV on average (1.3% of their mean size), and by at most 0.18. A finer k-mesh changed 24 cases' energies by 0.007 eV on average (0.2% of their mean size), and by at most 0.08.", "With two or more ligands on the atom, one search alone can miss a far lower form. ", "Molecules and crystals passed our check of the changes between like cases, against measured or tabulated enthalpies, which include the vibrations that these energies lack. r²SCAN+rVV10's mean errors, with their shares of the enthalpies' mean size, were 0.17 eV (5%) for 19 sublimations of halides, 0.10 eV (9%) for 13 gaseous dimers and adducts, 0.31 eV (33%) for 9 gas reactions that each exchange two to four F for Cl (half of it from InF₃ alone) and 0.33 eV (35%) for 4 reactions that form gaseous acetylacetonates. In the first two groups its values mostly lie above the enthalpies. On r²SCAN+rVV10's structures the four shares were 4, 8, 50 and 52% in HSE06-D3(BJ); 11, 10, 39 and 46% in rev-vdW-DF2; 43, 42, 41 and 53% in RPBE; 4, 5, 35 and 24% in ωB97M-V.", "Energies are electronic ones, extrapolated to no smearing, with no zero-point, thermal or entropy terms and no spin–orbit coupling. They hold for this slab and coverage, and the slab's size wasn't varied for this case.", "These are differences between minima. No barrier was calculated, nor any decomposition of the ligands, and each gas is the one written molecule, though some would condense or form larger ones."], "values": [{"quantity": "energy to take up the last ligand", "definition": "[the starting surface] + THF → [the surface with 1 THF on its Ni atom]", "eV": {"r²SCAN+rVV10": -1.1, "HSE06-D3(BJ)": -1.0, "rev-vdW-DF2": -0.92, "RPBE": -0.14, "ωB97M-V": -1.16}, "agreement": "The 4 methods with dispersion agree on the sign, and span 0.24 eV, or 22% of r²SCAN+rVV10's value. RPBE, without dispersion, has the same sign as r²SCAN+rVV10."}, {"quantity": "energy for the atom to leave with its ligands", "definition": "[the surface with 1 THF on its Ni atom] → [the surface without its Ni atom and 2 Cl] + NiCl₂(THF)", "eV": {"r²SCAN+rVV10": 3.46, "HSE06-D3(BJ)": 3.29, "rev-vdW-DF2": 2.95, "RPBE": 1.13, "ωB97M-V": 3.53}, "agreement": "The 4 methods with dispersion agree on the sign, and span 0.58 eV, or 17% of r²SCAN+rVV10's value. RPBE, without dispersion, has the same sign as r²SCAN+rVV10."}, {"quantity": "energy for the atom to leave as its plain halide", "definition": "[the starting surface] → [the surface without its Ni atom and 2 Cl] + NiCl₂", "eV": {"r²SCAN+rVV10": 3.42, "HSE06-D3(BJ)": 3.31, "rev-vdW-DF2": 2.75, "RPBE": 1.39, "ωB97M-V": 3.47}, "agreement": "The 4 methods with dispersion agree on the sign, and span 0.72 eV, or 21% of r²SCAN+rVV10's value. RPBE, without dispersion, has the same sign as r²SCAN+rVV10."}, {"quantity": "energy of the whole removal from this site", "definition": "[the starting surface] + THF → [the surface without its Ni atom and 2 Cl] + NiCl₂(THF)", "eV": {"r²SCAN+rVV10": 2.36, "HSE06-D3(BJ)": 2.29, "rev-vdW-DF2": 2.03, "RPBE": 1.0, "ωB97M-V": 2.37}, "agreement": "The 4 methods with dispersion agree on the sign, and span 0.34 eV, or 14% of r²SCAN+rVV10's value. RPBE, without dispersion, has the same sign as r²SCAN+rVV10."}, {"quantity": "energy of the whole removal from the bulk crystal", "definition": "[one Ni atom's share of the bulk crystal] + THF → NiCl₂(THF)", "eV": {"r²SCAN+rVV10": 1.55, "HSE06-D3(BJ)": 1.55, "rev-vdW-DF2": 1.31, "RPBE": 0.49, "ωB97M-V": 1.52}, "agreement": "The 4 methods with dispersion agree on the sign, and span 0.24 eV, or 15% of r²SCAN+rVV10's value. RPBE, without dispersion, has the same sign as r²SCAN+rVV10."}], "states": {"about": "All of these are r²SCAN+rVV10's, unless a key names another method. An atom's number is its place in the cell, and a bonded neighbour is any atom within about 1.3 times the sum of the covalent radii. Atoms' moments are Hirshfeld's. A slab's gap and edges are those of the whole thin slab at its k-points, surface states and underside included, so they aren't the material's own. Where a molecule has no bound empty level, its LUMO is a state of its box. The dipole is the whole cell's, and is positive where its positive end is on top. Numbers differ from state to state. Positions are those of the reacting atom, its ligands and their bonded neighbours, or of the atoms around a vacancy, with the vacuum along +z.", "each": [{"state": "the starting surface", "formula": "Ni₂₄Cl₄₈", "bonded_neighbours_Å": {"Ni23": "Cl61 2.30, Cl66 2.30, Cl48 2.32, Cl58 2.41, Cl57 2.41"}, "bonds_that_tie_it_to_the_surface_Å": {"Ni23": [2.3, 2.3, 2.32, 2.41, 2.41]}, "bader_charges_e": {"Ni23": 1.11}, "moments_muB": {"cell": 48.0, "Ni23": 1.62, "sizes on the other Ni": "1.59 to 1.62"}, "gap_eV": {"r²SCAN+rVV10": 1.77, "HSE06-D3(BJ)": 3.66}, "band_edges_from_the_vacuum_eV": {"r²SCAN+rVV10": {"highest_filled": -6.74, "lowest_empty": -4.97}, "HSE06-D3(BJ)": {"highest_filled": -7.54, "lowest_empty": -3.88}}, "dipole_e_Å": 0.0, "positions_Å": "Ni23 9.66 1.98 13.49; Cl48 9.74 2.10 11.17; Cl57 9.17 4.34 13.56; Cl58 12.03 2.41 13.56; Cl61 10.26 -0.20 13.86; Cl66 7.41 1.73 13.87"}, {"state": "the surface with 1 THF on its Ni atom", "formula": "Ni₂₄C₄H₈OCl₄₈", "other_starts_relaxed_by_dft_lie_higher_by_eV": [0.0, 0.0, 0.03], "bonded_neighbours_Å": {"Ni23": "O73 2.06, Cl66 2.35, Cl61 2.36, Cl57 2.44, Cl48 2.44, Cl58 2.45"}, "bonds_that_tie_it_to_the_surface_Å": {"Ni23": [2.35, 2.36, 2.44, 2.44, 2.45]}, "ligands'_bonds_to_metal_atoms_Å": ["THF: O73–Ni23 2.06"], "rise_from_its_starting_place_Å": 0.22, "bader_charges_e": {"Ni23": 1.17, "O73": -1.1, "sum over the ligands": 0.07}, "moments_muB": {"cell": 48.0, "Ni23": 1.62, "sizes on the other Ni": "1.59 to 1.62"}, "gap_eV": {"r²SCAN+rVV10": 1.69, "HSE06-D3(BJ)": 3.58}, "band_edges_from_the_vacuum_eV": {"r²SCAN+rVV10": {"highest_filled": -5.9, "lowest_empty": -4.2}, "HSE06-D3(BJ)": {"highest_filled": -6.7, "lowest_empty": -3.13}}, "dipole_e_Å": 0.68, "positions_Å": "Ni23 9.70 2.06 13.70; Cl48 9.74 2.11 11.27; Cl57 9.15 4.43 13.55; Cl58 12.12 2.42 13.54; Cl61 10.30 -0.22 13.82; Cl66 7.37 1.74 13.82; O73 9.73 2.35 15.74; C74 9.45 1.28 16.68; C75 10.81 0.92 17.28; C76 11.64 2.22 17.12; C77 10.69 3.19 16.42; H78 8.97 0.48 16.12; H79 8.76 1.67 17.43; H80 10.71 0.61 18.31; H81 11.26 0.10 16.72; H82 11.98 2.62 18.08; H83 12.53 2.04 16.51; H84 10.14 3.81 17.13; H85 11.16 3.83 15.68"}, {"state": "THF", "formula": "C₄H₈O", "bader_charges_e": {"O1": -1.09}}, {"state": "the surface without its Ni atom and 2 Cl", "formula": "Ni₂₃Cl₄₆", "other_starts_relaxed_by_dft_lie_higher_by_eV": [0.0, 1.11], "bonded_neighbours_Å": {"Cl47": "Ni19 2.32, Ni16 2.32", "Cl57": "Ni23 2.20, Ni19 2.41", "Cl56": "Ni22 2.20, Ni16 2.41", "Ni23": "Cl57 2.20, Cl59 2.24, Cl60 2.29, Cl58 2.30", "Ni22": "Cl56 2.20, Cl63 2.24, Cl54 2.29, Cl45 2.29", "Cl59": "Ni23 2.24, Ni17 2.34", "Ni21": "Cl52 2.36, Cl53 2.37, Cl55 2.38, Cl58 2.40, Cl33 2.40, Cl60 2.44", "Ni17": "Cl61 2.29, Cl33 2.32, Cl59 2.34, Cl48 2.39, Cl60 2.41"}, "moments_muB": {"cell": 46.0, "sizes on the other Ni": "1.59 to 1.64"}, "gap_eV": {"r²SCAN+rVV10": 1.41, "HSE06-D3(BJ)": 3.27}, "dipole_e_Å": 0.2, "positions_Å": "Ni17 15.47 -1.84 13.50; Ni21 15.00 0.59 11.11; Ni22 6.77 4.25 13.47; Ni23 12.85 0.17 13.47; Cl47 9.73 2.09 11.12; Cl56 8.97 4.28 13.61; Cl57 12.05 2.21 13.61; Cl59 13.18 -2.00 13.97"}, {"state": "NiCl₂(THF)", "formula": "NiC₄H₈OCl₂", "other_starts_relaxed_by_dft_lie_higher_by_eV": [0.18], "bonded_neighbours_Å": {"Ni1": "O4 1.97, Cl2 2.11, Cl3 2.11"}, "bader_charges_e": {"Ni1": 1.1, "Cl2": -0.6, "Cl3": -0.6, "O4": -1.1}, "moments_muB": {"molecule": 2.0, "Ni1": 1.63, "Cl2": 0.15, "Cl3": 0.15}, "homo_lumo_gap_eV": {"r²SCAN+rVV10": 1.67, "HSE06-D3(BJ)": 3.67}, "positions_Å": "Ni1 8.07 8.31 8.37; Cl2 8.90 6.53 7.61; Cl3 6.54 9.52 9.16; O4 9.57 9.58 8.20; C5 10.88 9.23 7.65; C6 11.70 10.48 7.85; C7 10.67 11.59 7.64; C8 9.44 11.03 8.35; H9 11.23 8.35 8.18; H10 10.75 8.98 6.59; H11 12.10 10.52 8.87; H12 12.54 10.54 7.15; H13 10.97 12.55 8.06; H14 10.46 11.72 6.58; H15 9.44 11.24 9.42; H16 8.49 11.33 7.91"}, {"state": "NiCl₂", "formula": "NiCl₂", "bonded_neighbours_Å": {"Ni1": "Cl3 2.04, Cl2 2.04"}, "bader_charges_e": {"Ni1": 0.99, "Cl3": -0.49}, "moments_muB": {"molecule": 2.0, "Ni1": 1.55, "Cl2": 0.22, "Cl3": 0.22}}]}, "run_times": ["r²SCAN+rVV10 relaxation in our DFT code, with the learned potential PET-MAD choosing the steps, 11 runs (69 to 85 atoms): 149 to 600 s each on 16 vCPUs (AMD EPYC, Intel Xeon).", "r²SCAN+rVV10 single point in our DFT code, with a search for lower electronic states, 11 runs (69 to 85 atoms): 85 to 366 s each on 16 vCPUs (AMD EPYC, Intel Xeon).", "search for low forms with the learned potential PET-MAD and D3(BJ), 3 runs (69 to 85 atoms): 513 to 751 s each on 16 vCPUs (AMD EPYC, Intel Xeon).", "search for low forms with the learned potential PET-MAD and D3(BJ), 3 runs (69 to 72 atoms): 618 to 865 s each on 32 vCPUs (AMD EPYC, Intel Xeon).", "rev-vdW-DF2 single point in our DFT code, with a search for lower electronic states, 4 runs (69 to 85 atoms): 80 to 267 s each on 16 vCPUs (AMD EPYC, Intel Xeon).", "RPBE single point in our DFT code, with a search for lower electronic states, 4 runs (69 to 85 atoms): 42 to 148 s each on 16 vCPUs (AMD EPYC, Intel Xeon).", "HSE06-D3(BJ) single point in our DFT code, with a search for lower electronic states, 3 runs (69 to 72 atoms): 21 to 25 s each on one H200.", "ωB97M-V single point in our DFT code, with a search for lower electronic states, 3 runs (69 to 72 atoms): 49 to 63 s each on one H200.", "anneals by molecular dynamics, and relaxations with a learned potential, and not DFT, 3 runs (69 to 85 atoms): 103 to 171 s each on one shared H100.", "HSE06-D3(BJ) single point in our DFT code, with a search for lower electronic states (85 atoms): 458 s on 16 vCPUs (AMD EPYC).", "ωB97M-V single point in our DFT code, with a search for lower electronic states (85 atoms): 2,024 s on 16 vCPUs (AMD EPYC).", "search for a molecule's low forms with the learned potential OrbMol-v2, 3 runs (3 to 16 atoms): 17 to 46 s each on 8 vCPUs (AMD EPYC, Intel Xeon).", "r²SCAN+rVV10 relaxation of a molecule in our DFT code, with the learned potential OrbMol-v2 choosing the steps, 4 runs (3 to 16 atoms): 16 to 290 s each on 16 vCPUs (AMD EPYC, Intel Xeon).", "r²SCAN+rVV10 single point of a molecule in our DFT code, with a search for lower electronic states, 3 runs (3 to 16 atoms): 41 to 548 s each on 8 vCPUs (AMD EPYC, Intel Xeon).", "rev-vdW-DF2 single point of a molecule in our DFT code, with a search for lower electronic states, 2 runs (3 to 13 atoms): 26 to 54 s each on 8 vCPUs (AMD EPYC).", "RPBE single point of a molecule in our DFT code, with a search for lower electronic states, 2 runs (3 to 13 atoms): 13 to 25 s each on 8 vCPUs (AMD EPYC).", "HSE06-D3(BJ) single point of a molecule in our DFT code, with a search for lower electronic states (13 atoms): 38 s on 8 vCPUs (AMD EPYC).", "a run of our DFT code that needed more memory (13 atoms): 41 s on 8 vCPUs (AMD EPYC).", "ωB97M-V single point of a molecule in our DFT code, with a search for lower electronic states, 2 runs (3 to 13 atoms): 18 to 22 s each on one H200.", "r²SCAN+rVV10 single point of a molecule in our DFT code, with a search for lower electronic states (16 atoms): 96 s on 16 vCPUs (AMD EPYC).", "rev-vdW-DF2 single point of a molecule in our DFT code, with a search for lower electronic states (16 atoms): 132 s on 16 vCPUs (Intel Xeon).", "RPBE single point of a molecule in our DFT code, with a search for lower electronic states (16 atoms): 41 s on 16 vCPUs (AMD EPYC).", "HSE06-D3(BJ) single point of a molecule in our DFT code, with a search for lower electronic states (16 atoms): 104 s on 16 vCPUs (AMD EPYC).", "ωB97M-V single point of a molecule in our DFT code, with a search for lower electronic states (16 atoms): 724 s on 16 vCPUs (Intel Xeon).", "HSE06-D3(BJ) single point of a molecule in our DFT code, with a search for lower electronic states (3 atoms): 13 s on one H200.", "r²SCAN+rVV10 single point of the bulk crystal in our DFT code, with a search for lower electronic states (3 atoms): 4 s on 16 vCPUs (AMD EPYC).", "rev-vdW-DF2 single point of the bulk crystal in our DFT code, with a search for lower electronic states (3 atoms): 5 s on 16 vCPUs (AMD EPYC).", "RPBE single point of the bulk crystal in our DFT code, with a search for lower electronic states (3 atoms): 4 s on 16 vCPUs (AMD EPYC).", "HSE06-D3(BJ) single point of the bulk crystal in our DFT code, with a search for lower electronic states (3 atoms): 46 s on 16 vCPUs (AMD EPYC).", "ωB97M-V single point of the bulk crystal in our DFT code, with a search for lower electronic states (3 atoms): 14 s on one H200."]}